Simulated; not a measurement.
{"formula": "NaGdHgPb", "space_group": "F-43m", "property": "magnetic ground state among collinear orders", "method": {"name": "r²SCAN", "program": "dft", "known_error": "On compounds whose moments are Gd's in our tests, it told rightly whether a magnet has a net moment or is an antiferromagnet in 74 of 88, and gave a net moment to 14 of the 68 antiferromagnets. Its competing phases and elements may have used any of our builds. Put on one zero, their energies agreed within 0.13 meV per atom in nine of ten, but about one magnetic run in fifty ended in another state."}, "notes": ["The moments are spins alone, and a site's is that within a sphere whose radius is about 0.4 of its atom's shortest bond.", "The values with spin–orbit coupling rest on a further run, with no atom moved and the spins started along c. All the others leave it out.", "r²SCAN can choose the wrong magnetic order in a metal."], "caution": "Some of these results are doubtful; see the notes after them.", "values": {"magnetic_order": "antiferromagnetic", "kind_of_order_is_decided_in_this_method": true, "net_moment_μB_per_formula_unit": 0.0, "site_moments_μB": {"Gd": [7.15, -7.15]}, "with_spin_orbit": {"sizes_of_spin_moments_μB": {"Gd": 7.13}}, "without_it_on_the_same_k_points": {"sizes_of_spin_moments_μB": {"Gd": 7.14}}, "list_of_orders": [{"order": "the ground state's order (spins opposed in 2/3 of the Gd–Gd pairs at 5.31 Å)", "energy_meV_per_magnetic_atom": -11.8}, {"order": "spins opposed in half of the Gd–Gd pairs at 5.31 Å", "energy_meV_per_magnetic_atom": -7.3}, {"order": "parallel spins", "energy_meV_per_magnetic_atom": 0}]}, "structure": {"cell": {"a": 7.511}, "sites": [["Na", "4a", 0, 0, 0], ["Gd", "4b", 0.5, 0.5, 0.5], ["Hg", "4c", 0.25, 0.25, 0.25], ["Pb", "4d", 0.75, 0.75, 0.75]], "relaxed_in": "r²SCAN", "starting_structure": "a calculated one from the Alexandria database"}, "ground_state": {"method": "r²SCAN", "program": "dft", "energy_above_hull_meV_per_atom": 4}, "notes_on_the_results": {"notes": ["By their coarse meshes of k-points, the list's energies can be several meV off.", "Spins are opposed in 2/3 of the Gd–Gd pairs at 5.31 Å and in none at 7.51 Å. The spins form alternating (100) layers, 3.8 Å apart.", "This is the lowest state found from three collinear starts. The list's distances and energies, per Gd, are from rougher runs with fewer k-points, on the structure relaxed from parallel spins. With the full k-points, and relaxed only where that promised a gain, this state lies 12.0 meV per Gd below parallel spins. Relaxing this order promised next to no gain, so its structure is the one to which the parallel start relaxed."]}}